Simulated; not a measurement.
{"formula": "KH4C2PO6", "space_group": "P2_1", "property": "effective masses", "method": {"name": "r²SCAN without spin–orbit coupling or phonons, as the bare bands' conductivity masses, averaged over each edge's carriers at 300 K", "program": "The DFT code and BoltzTraP2 26.3.1"}, "notes": ["A carrier's mass is the harmonic mean over directions.", "The distance to the next band is the least at one k-point, among the states within 0.1 eV of the edge.", "A density-of-states mass gives the effective density of states at 300 K, and can lie under the conductivity mass where a band isn't parabolic.", "Coordinates of k are in the reciprocal axes of the conventional cell.", "The remaining notes are on the crystal's structure and ground state.", "The gap in r²SCAN is typically 20 to 30% too narrow, by our tests."], "caution": "Some of these results are doubtful; see the notes after them.", "structure": {"cell": {"a": 7.89, "b": 4.591, "c": 8.589, "beta": 100.09}, "sites": [["K", "2a", 0.2136, 0, 0.0305], ["H", "2a", 0.0492, 0.3714, 0.7137], ["H", "2a", 0.2142, 0.2611, 0.4991], ["H", "2a", 0.3813, 0.3989, 0.4077], ["H", "2a", 0.4781, 0.1029, 0.792], ["C", "2a", 0.1343, 0.5863, 0.33], ["C", "2a", 0.2691, 0.4602, 0.4583], ["P", "2a", 0.3692, 0.5536, 0.7617], ["O", "2a", 0.0579, 0.8196, 0.3699], ["O", "2a", 0.1012, 0.4705, 0.199], ["O", "2a", 0.2129, 0.4367, 0.8205], ["O", "2a", 0.318, 0.6643, 0.583], ["O", "2a", 0.4549, 0.8095, 0.8524], ["O", "2a", 0.4941, 0.8078, 0.2454]], "relaxed_in": "r²SCAN", "starting_structure": "a measured one from the Crystallography Open Database"}, "values": {"electron_mass_mₑ": 12, "electron_masses_by_direction_mₑ": {"at 9° from the normal to the ab plane": 5.5, "at 9° from a": 24, "along b": 28}, "electron_density_of_states_mass_mₑ": 11, "effective_density_of_conduction_states_at_300_K_per_cm3": 9.7e+20, "conduction_bottom_at": "zone-boundary point k = (0.5, 0, −0.5)", "distance_to_the_next_conduction_band_eV": 0.0, "hole_mass_mₑ": 16, "hole_masses_by_direction_mₑ": {"at 2° from the normal to the ab plane": 8.9, "at 2° from a": 27, "along b": 28}, "hole_density_of_states_mass_mₑ": 13, "effective_density_of_valence_states_at_300_K_per_cm3": 1.1e+21, "valence_top_at": "Γ", "distance_to_the_next_valence_band_eV": 0.0}, "ground_state": {"method": "r²SCAN", "program": "dft", "energy_above_hull_meV_per_atom": 101, "magnetic_order": "none"}, "notes_on_the_results": {"on_the_method": {"known_error": "We have no test on bands as narrow as its electrons' and holes', whose masses depend strongly on the functional, and whose real carriers often hop as small polarons."}}, "run_times": {"this_property": ["r²SCAN single point with band energies, 4 runs (28 atoms, 32 k-points): from 15 s (bands at 56 k-points) to 46 s (bands at 320 k-points) on 16 vCPUs (AMD EPYC), summing to 2.2 min.", "r²SCAN single point with band energies (28 atoms, 32 k-points, bands at 5 k-points): 16 s on 4 vCPUs (AMD EPYC).", "BoltzTraP2, band interpolation and Boltzmann transport (28 atoms, 8 bands, 291 irreducible k-points): 5 s on 4 vCPUs (Intel Xeon).", "Together these used 37 vCPU-minutes."]}}